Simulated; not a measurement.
{"formula": "C9H11N3O2S", "space_group": "P-1", "property": "spin–orbit splittings at the band edges", "method": {"name": "r²SCAN with spin–orbit coupling", "program": "dft", "known_error": "In our tests on 11 semiconductors with no atom heavier than tellurium, r²SCAN's split-off energies were typically 5% under the measured ones (in Carrier and Wei, arXiv:cond-mat/0403409), while its gaps are usually too narrow, and its spin splittings have had only one test against measurement (Sakano et al., arXiv:1205.3005)."}, "notes": ["The bands, and so the gap, were made self-consistent with spin–orbit coupling, with no atom moved.", "The crystal has an inversion, which with time reversal keeps every level twofold, so no band's spins are split.", "Coordinates of k are in the reciprocal axes of the conventional cell.", "The remaining notes are on the crystal's structure and ground state.", "In a crystal of molecules, the gap in r²SCAN+rVV10 was typically 35 to 45% narrower than by G₀W₀ in our tests."], "structure": {"cell": {"a": 4.545, "b": 8.441, "c": 13.547, "alpha": 77.07, "beta": 85.88, "gamma": 75.25}, "sites": [["C", "2i", 0.0615, 0.3208, 0.1638], ["C", "2i", 0.0836, 0.0244, 0.2041], ["C", "2i", 0.1171, 0.953, 0.8729], ["C", "2i", 0.1388, 0.6566, 0.9134], ["C", "2i", 0.1483, 0.2361, 0.8264], ["C", "2i", 0.1756, 0.1612, 0.2232], ["C", "2i", 0.2162, 0.6984, 0.5553], ["C", "2i", 0.2273, 0.7924, 0.9328], ["C", "2i", 0.383, 0.129, 0.3055], ["H", "2i", 0.0972, 0.7103, 0.1715], ["H", "2i", 0.1344, 0.4258, 0.1784], ["H", "2i", 0.167, 0.902, 0.2523], ["H", "2i", 0.2212, 0.2228, 0.7493], ["H", "2i", 0.2316, 0.5333, 0.9597], ["H", "2i", 0.2667, 0.3162, 0.8517], ["H", "2i", 0.2302, 0.4507, 0.5748], ["H", "2i", 0.2455, 0.9341, 0.5607], ["H", "2i", 0.458, 0.5045, 0.6562], ["H", "2i", 0.4504, -0.0006, 0.3484], ["H", "2i", 0.4874, 0.8668, 0.0084], ["O", "2i", 0.226, 0.0773, 0.8953], ["O", "2i", 0.4201, 0.7663, 0.0096], ["N", "2i", 0.2985, 0.5382, 0.6021], ["N", "2i", 0.323, 0.8085, 0.5915], ["N", "2i", 0.4831, 0.2448, 0.3295], ["S", "2i", 0.0094, 0.2312, 0.5479]], "relaxed_in": "r²SCAN+rVV10", "starting_structure": "a measured one from the Crystallography Open Database"}, "values": {"r²SCAN_gap_without_the_coupling_eV": 2.55, "r²SCAN_gap_with_the_coupling_eV": 2.55, "valence_top_at": "zone-boundary point k = (0.5, 0.5, 0.5)", "conduction_bottom_at": "zone-boundary point k = (0.5, 0, 0.5)", "valence_spin_splitting_meV": 0, "valence_spin_splitting_coefficient_α_eV_Å": 0, "conduction_spin_splitting_meV": 0, "conduction_spin_splitting_coefficient_α_eV_Å": 0}, "ground_state": {"method": "r²SCAN+rVV10", "program": "dft", "energy_above_hull_meV_per_atom": 239, "magnetic_order": "none"}, "notes_on_the_results": {"notes": ["Without the coupling, neither edge is a threefold level that lies clear of the other bands, so no split-off energy is given.", "The remaining notes are on the crystal's structure and ground state.", "Its volume ends 5% smaller than in the measured structure from which it began. The calculation leaves out thermal and zero-point expansion."]}, "run_times": {"this_property": ["r²SCAN single point, 2 runs (52 atoms): 6 s (24 k-points) and 35 s (96 k-points) on 16 vCPUs (Intel Xeon).", "r²SCAN single point with band energies, 3 runs (52 atoms, 24 k-points): from 17 s (bands at 45 k-points) to 50 s (bands at 125 k-points) on 16 vCPUs (Intel Xeon), summing to 93 s.", "r²SCAN+SOC single point with band energies (52 atoms, 24 k-points, with a search for the band edges over many further k-points): 35 s on 16 vCPUs (Intel Xeon).", "Together these used 45 vCPU-minutes."]}}